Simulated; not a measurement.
{"formula": "Li3Y3HfS8", "space_group": "R-3m", "property": "spin–orbit splittings at the band edges", "method": {"name": "r²SCAN with spin–orbit coupling", "program": "dft", "known_error": "In our tests on 11 semiconductors with no atom heavier than tellurium, r²SCAN's split-off energies were typically 5% under the measured ones (in Carrier and Wei, arXiv:cond-mat/0403409), while its gaps are usually too narrow, and its spin splittings have had only one test against measurement (Sakano et al., arXiv:1205.3005)."}, "notes": ["The bands, and so the gap, were made self-consistent with spin–orbit coupling, with no atom moved.", "The crystal has an inversion, which with time reversal keeps every level twofold, so no band's spins are split.", "Coordinates of k are in the reciprocal axes of the conventional cell.", "The remaining notes are on the crystal's structure and ground state.", "The gap in r²SCAN is typically 20 to 30% too narrow, by our tests."], "caution": "Some of these results are doubtful; see the notes after them.", "structure": {"cell": {"a": 7.749, "c": 18.444}, "sites": [["Li", "9d", 0.5, 0, 0.5], ["Y", "9e", 0.5, 0, 0], ["Hf", "3a", 0, 0, 0], ["S", "6c", 0, 0, 0.25], ["S", "18h", 0.1566, 0.8434, 0.0798]], "relaxed_in": "r²SCAN", "starting_structure": "a calculated one from the Alexandria database"}, "values": {"r²SCAN_gap_without_the_coupling_eV": 2.07, "r²SCAN_gap_with_the_coupling_eV": 2.06, "valence_top_at": "near k = (0.08, 0.08, 0)", "conduction_bottom_at": "Γ", "valence_spin_splitting_meV": 0, "valence_spin_splitting_coefficient_α_eV_Å": 0, "conduction_spin_splitting_meV": 0, "conduction_spin_splitting_coefficient_α_eV_Å": 0}, "ground_state": {"method": "r²SCAN", "program": "dft", "energy_above_hull_meV_per_atom": 0, "magnetic_order": "none"}, "notes_on_the_results": {"notes": ["Without the coupling, the conduction edge at Γ has three levels within 193 meV. With it, the second pair of levels there lies 183 meV higher than the first, and the third 218 meV higher. The closest fit to one threefold level has a split-off energy of 59 meV. That doesn't count as a value, since unrelated levels can fit an energy so far under their spread by chance.", "Without the coupling, the valence edge isn't a threefold level that lies clear of the other bands, so it gets no split-off energy."]}, "run_times": {"this_property": ["r²SCAN+SOC single point with band energies (15 atoms, 3×3×3 k-mesh, with a search for the band edges over many further k-points): 4 s on 16 vCPUs (AMD EPYC)."]}}